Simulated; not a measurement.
{"formula": "Rb2PtH4", "space_group": "P4_2/mnm", "property": "effective masses", "method": {"name": "r²SCAN without spin–orbit coupling or phonons, as the bare bands' conductivity masses, averaged over each edge's carriers at 300 K", "program": "The DFT code and BoltzTraP2 26.3.1", "known_error": "We have no test on bands as narrow as its holes', whose masses depend strongly on the functional, and whose real carriers often hop as small polarons, while in our tests the electrons' masses of 12 semiconductors were 8% off HSE06's."}, "notes": ["A carrier's mass is the harmonic mean over directions.", "The distance to the next band is the least at one k-point, among the states within 0.1 eV of the edge.", "Spin–orbit coupling on its heavy atoms can change the masses markedly.", "Coordinates of k are in the reciprocal axes of the conventional cell.", "The remaining notes are on the crystal's structure and ground state.", "The gap in r²SCAN is typically 20 to 30% too narrow, by our tests.", "With spin–orbit coupling a gap in r²SCAN is usually too narrow, so it needn't be nearer the real one than the gap without."], "values": {"electron_mass_mₑ": 0.96, "electron_masses_by_direction_mₑ": {"in the ab plane": 0.88, "along c": 1.2}, "electron_density_of_states_mass_mₑ": 2.3, "effective_density_of_conduction_states_at_300_K_per_cm3": 9e+19, "conduction_bottom_at": "near k = (0.32, 0.32, 0)", "distance_to_the_next_conduction_band_eV": 0.19, "hole_mass_mₑ": 25, "hole_masses_by_direction_mₑ": {"in the ab plane": 26, "along c": 23}, "hole_density_of_states_mass_mₑ": 29, "effective_density_of_valence_states_at_300_K_per_cm3": 4e+21, "valence_top_at": "Γ", "distance_to_the_next_valence_band_eV": 0.0}, "structure": {"cell": {"a": 5.866, "c": 8.422}, "sites": [["Rb", "4d", 0, 0.5, 0.25], ["Pt", "2a", 0, 0, 0], ["H", "4e", 0, 0, 0.1957], ["H", "4f", 0.1988, 0.1988, 0]], "relaxed_in": "r²SCAN", "starting_structure": "a calculated one from the Materials Project"}, "ground_state": {"method": "r²SCAN", "program": "dft", "energy_above_hull_meV_per_atom": 0, "magnetic_order": "none"}, "notes_on_the_results": {"notes": ["The valence band comes within 0.02 eV of its top at a point near k = (0.32, 0.32, 0) too."]}, "run_times": {"this_property": ["r²SCAN single point with band energies, 2 runs (14 atoms, 36 k-points): 8 s (bands at 2 k-points) and 13 s (bands at 30 k-points) on 4 vCPUs (AMD EPYC).", "r²SCAN single point with band energies, 5 runs (14 atoms, 36 k-points): from 7 s (bands at 234 k-points) to 12 s (bands at 320 k-points) on 16 vCPUs (AMD EPYC), summing to 46 s.", "BoltzTraP2, band interpolation and Boltzmann transport (14 atoms, 10 bands, 673 irreducible k-points): 25 s on 4 vCPUs (AMD EPYC).", "Together these used 15 vCPU-minutes."]}}